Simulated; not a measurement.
{"property": "XPS core-level shifts at a defect", "host": "wurtzite AlN", "formula": "AlN", "space_group": "P6_3mc", "defect": "a vacancy of N", "symbol": "v_N(+3)", "charge": 3, "series": ["Core-level shifts of the host's atoms around native defects in wurtzite AlN"], "method": "Every value is calculated by DFT, and not measured, in the plane-wave PAW program VASP 6.6.1. The cell has 160 sites, on a lattice from r²SCAN in our DFT code, with one mean-value k-point, a cutoff of 410 eV and the PAW files Al_GW and N. The start is the lowest state of this charge in an earlier search of many sites, shapes and spins, in r²SCAN and HSE06. Its relaxation is in the meta-GGA r²SCAN, as a closed shell. That state's bonds, charges and core levels are used to choose at most three atoms, within 5.5 Å of the defect. On that structure, r²SCAN, the screened hybrid HSE06 and the GGA PBEsol give each one's binding energy as the difference of two total energies (ΔSCF), without and with a whole core hole. Its electron leaves the cell, the valence electrons relax, and the atoms and the other core electrons are held. The hole has no spin, and there is no spin–orbit coupling. Such an energy holds a constant of the PAW file, so only its shift is given, from a reference in the same supercell. Our own code aligns each cell with the perfect one by its far atoms' core levels, and takes out the potential of a charged defect's images, as Kumagai and Oba's point charges (Phys. Rev. B 89, 195205) in the crystal's calculated static permittivity. Bader charges are from critic2, with the smooth valence density summed in the whole density's basins, so they can differ from all-electron ones. The warm-ups start from neutral atoms' density, which in a charged cell draws a harmless warning from VASP's mixer (BRMIX).", "definitions": "A positive shift is to a higher binding energy. It's that between two peaks of one sample, with one Fermi level, in the limit of few defects. A defect that moves the Fermi level also moves all the peaks together, which isn't counted. A charged defect's own potential is counted, with no screening by free carriers or by a nearby defect of the other sign. The initial-state part is from the Kohn–Sham core level in the ground state, and the screening part is the rest, which is negative where the electrons screen the hole better than at the reference. The final state is the one that an SCF with a closed shell reached, and there are no satellites, widths or intensities. Few atoms lie beside a dilute defect, so a shift doesn't show that its peak could be seen. A small v is a vacancy.", "lab_check": "This method missed its lab check, whose mark was a mean miss of 25%. On 36 shifts of a host's atom with one or two known bonds changed, r²SCAN's mean miss was 0.63 eV, or 56% of the measured shifts' mean size (59% in HSE06 and 52% in PBEsol). Of the 34 that were measured at 0.3 eV or more, it gave 33 the right sign and 1 almost no shift, but it gave the smaller shift of Si–H in silicon the wrong sign. All are lines of O, C, Si, Ge or As, so no metal's line was checked, and none was measured at a lone defect in a bulk crystal. They are of the same bond at a surface, at an interface or in a film, where its strain, screening and charge differ. Our shift was too large in 13 of the 14 where our defect was charged (mostly O–H), and too small in 15 of the 22 where it was neutral. On 6 shifts between two forms of a guest, mostly in heavily doped or implanted samples, r²SCAN's mean miss was 2.55 eV (89%), with every sign right. Most of that miss is from two shifts in SiO₂ between forms of opposite charge, which it made about 2.5 times too large.", "known_error": "In our tests in r²SCAN, a cell about twice as large moved 35 shifts at 16 charged defects by a mean 0.02 eV (1.5% of their mean size) and at most 0.08, and 12 shifts at 6 neutral ones by a mean 0.04 eV (6%) and at most 0.15, at a deep defect in silicon. A cutoff of 600 eV with harder PAW files for the light elements moved 20 shifts by a mean 0.01 eV (0.7%). Like atoms' core levels in the perfect cells differ by up to 0.04 eV, and mostly by under 0.01, so a shift of under 0.1 eV means little. Searching 61 defects again, with three times the random moves, found a lower state at 7 of their 183 stable charges (4%).", "notes": ["In our tests on a few gas molecules, the frozen core of this PAW file for Al put two Al 2p shifts a mean 0.15 eV (12%) off all-electron ΔSCF's in PySCF."], "lines": [{"line": "Al 2p", "atom": "Al4", "which": "the Al whose bonds the defect changes most, or one of several such, which is on or near a site of its own, 2.6 Å from the nearest part of the defect", "neighbours_in_r²SCAN": "4 N at 1.83 to 2.20 Å and 3 Al at 2.64 Å", "Bader_charge_in_r²SCAN_e": 2.37, "against": "the line of Al in the perfect crystal", "shift_eV": {"r²SCAN": 1.73, "HSE06": 1.78, "PBEsol": 1.69}, "agreement_between_methods": "The three methods agree on the sign. They span 0.09 eV, or 5% of their mean size.", "parts_in_r²SCAN_eV": {"initial_state": 1.73, "screening": 0.0}, "alignment_and_images_included_in_r²SCAN_eV": 1.12, "reference_sites_in_r²SCAN": [{"neighbours": "4 N at 1.89 to 1.90 Å", "Bader_charge_e": 2.4}]}, {"line": "N 1s", "atom": "N17", "which": "of the N at and around the defect, the one with the largest initial-state shift, which is on or near a site of its own, 4.8 Å from the nearest part of the defect", "neighbours_in_r²SCAN": "5 Al at 1.93 to 2.20 Å", "Bader_charge_in_r²SCAN_e": -2.43, "against": "the line of N in the perfect crystal", "shift_eV": {"r²SCAN": 1.76, "HSE06": 1.76, "PBEsol": 1.71}, "agreement_between_methods": "The three methods agree on the sign. They span 0.05 eV, or 3% of their mean size.", "parts_in_r²SCAN_eV": {"initial_state": 1.89, "screening": -0.13}, "alignment_and_images_included_in_r²SCAN_eV": 1.03, "reference_sites_in_r²SCAN": [{"neighbours": "4 Al at 1.89 to 1.90 Å", "Bader_charge_e": -2.4}]}, {"line": "Al 2p", "atom": "Al1", "which": "of the Al at and around the defect, the one with the largest initial-state shift, which is on or near a site of its own, 2.3 Å from the nearest part of the defect", "neighbours_in_r²SCAN": "3 N at 1.80 to 1.81 Å", "Bader_charge_in_r²SCAN_e": 2.32, "against": "the line of Al in the perfect crystal", "shift_eV": {"r²SCAN": 2.13, "HSE06": 2.23, "PBEsol": 2.07}, "agreement_between_methods": "The three methods agree on the sign. They span 0.16 eV, or 7% of their mean size.", "parts_in_r²SCAN_eV": {"initial_state": 2.12, "screening": 0.01}, "alignment_and_images_included_in_r²SCAN_eV": 1.13, "reference_sites_in_r²SCAN": [{"neighbours": "4 N at 1.89 to 1.90 Å", "Bader_charge_e": 2.4}]}], "structure_in_r²SCAN": {"shape": "A 4-fold site of N is empty. Of the host's other atoms, these have drawn together: Al–N from 3.08 to 2.20 Å.", "largest_force_eV_per_Å": 0.02, "triplet_above_the_closed_shell_at_this_structure_and_k_point_eV": 2.32, "nearest_and_most_shifted_atoms": {"columns": "atom, x, y and z (Å from the defect's middle), Bader charge (e), and initial-state shift (eV; Al 2p and N 1s) from its own site in the perfect crystal, or for one of the defect's own atoms from its reference", "rows": ["Al1 1.901 1.103 0.718 +2.32 +2.12", "Al2 -1.903 1.106 0.719 +2.32 +2.11", "Al3 0.000 -2.202 0.719 +2.32 +2.11", "Al4 0.000 0.000 -2.623 +2.37 +1.73", "N5 1.548 0.897 2.487 -2.39 +1.79", "N6 0.000 -1.789 2.487 -2.39 +1.78", "N7 -1.549 0.898 2.486 -2.39 +1.79", "Al8 -0.001 0.002 3.091 +2.41 +1.48", "N9 -1.578 0.914 -2.521 -2.39 +1.44", "N10 1.578 0.914 -2.522 -2.40 +1.45", "N11 0.000 -1.824 -2.522 -2.40 +1.45", "N12 3.117 -0.008 -0.016 -2.39 +1.67", "N13 -3.118 -0.006 -0.016 -2.39 +1.66", "N14 -1.568 -2.699 -0.016 -2.39 +1.66", "N15 1.568 -2.700 -0.017 -2.39 +1.66", "N16 1.553 2.713 -0.015 -2.39 +1.67", "N17 0.000 0.002 -4.819 -2.43 +1.89"]}, "primitive_cell_Å": ["3.1071 0.0000 0.0000", "-1.5536 2.6908 0.0000", "0.0000 0.0000 4.9789"], "supercell_matrix": [[-4, 0, 0], [1, -2, 2], [2, 5, 0]], "nearest_image_Å": 12.4}, "run_times": ["r²SCAN relaxation in VASP, with core levels and a triplet's single point (159 atoms): 380 s on 16 vCPUs (AMD EPYC).", "r²SCAN relaxation of the perfect cell in VASP, with core levels (160 atoms): 205 s on 16 vCPUs (AMD EPYC).", "r²SCAN single point in VASP, and its Bader charges in critic2, 2 runs (159 to 160 atoms): 219 to 245 s each on 16 vCPUs (AMD EPYC).", "r²SCAN single points without a core hole and with each, in VASP, from a semilocal warm-up, 3 runs (159 to 160 atoms): 252 to 693 s each on 16 vCPUs (AMD EPYC, Intel Xeon).", "HSE06 single point without a core hole, in VASP, from a semilocal warm-up, 2 runs (159 to 160 atoms): 423 to 627 s each on 16 vCPUs (AMD EPYC, Intel Xeon).", "HSE06 single point with a core hole, in VASP, from a semilocal warm-up, 5 runs (159 to 160 atoms): 383 to 494 s each on 16 vCPUs (AMD EPYC).", "PBEsol single points without a core hole and with each, in VASP, from a semilocal warm-up, 3 runs (159 to 160 atoms): 89 to 264 s each on 16 vCPUs (AMD EPYC, Intel Xeon).", "PBEsol single point without a core hole, in VASP, from a semilocal warm-up (160 atoms): 59 s on 16 vCPUs (Intel Xeon)."]}